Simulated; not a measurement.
{"formula": "Cr6AlSn", "space_group": "R-3", "property": "magnetic ordering temperature, exchange couplings and magnons", "method": {"name": "r²SCAN linear response, with a classical Monte Carlo", "program": "The DFT code and UppASD 6.0.2"}, "notes": ["The spins are turned slightly, with all the electrons free to relax, and the energy is mapped on E = −Σ J e·e over pairs of unit vectors, so a positive J favours parallel spins.", "The Curie–Weiss temperature is much rougher than an ordering temperature, and can have the wrong sign where couplings compete.", "A coupling's neighbours are the number of such pairs that an atom of its first site has, on average.", "The values leave out spin–orbit coupling.", "The remaining notes are on the crystal's structure and ground state.", "r²SCAN puts the magnetic metals Cr, Fe and Co too low in energy beside many of their compounds, so one that has been made can seem unstable, most of all where that element is among its competing phases. r²SCAN puts grey tin, the reference for Sn, about 0.1 eV per atom too far below white tin, the metal (against the real difference in Mehl et al., arXiv:2010.07168). So a metal's formation energy can be about 0.1 eV too high for each Sn atom, as our fit to measured intermetallics also finds, with a wide scatter. That changes its energy above the hull only where elemental Sn is a competing phase.", "r²SCAN can give a metal moments that are too large, or that the real one lacks, and can choose the wrong order.", "r²SCAN's large moments on Cr made several metals' volumes over 5% too large in our tests."], "caution": "Some of these results are doubtful; see the notes after them.", "values": {"neel_temperature_K": 1390, "mean_field_temperature_K": 2330, "curie_weiss_temperature_K": -2870, "model_keeps_the_order": true, "magnon_bandwidth_meV": 400, "fastest_magnon_speed_km_per_s": 96, "mean_spins_with_what_they_induce_μB": {"Cr": 3.33}, "chief_couplings": [{"pair": "Cr–Cr", "distance_Å": 2.44, "neighbours": 1, "spins": "opposed", "J_meV": -278.7}, {"pair": "Cr–Cr", "distance_Å": 2.6, "neighbours": 1, "spins": "opposed", "J_meV": -135.8}, {"pair": "Cr–Cr", "distance_Å": 2.96, "neighbours": 2, "spins": "opposed", "J_meV": -61.0}, {"pair": "Cr–Cr", "distance_Å": 2.96, "neighbours": 2, "spins": "parallel", "J_meV": 0.9}, {"pair": "Cr–Cr", "distance_Å": 3.03, "neighbours": 2, "spins": "opposed", "J_meV": -56.3}, {"pair": "Cr–Cr", "distance_Å": 3.32, "neighbours": 2, "spins": "parallel", "J_meV": -35.3}, {"pair": "Cr–Cr", "distance_Å": 5.0, "neighbours": 2, "spins": "parallel", "J_meV": 10.3}, {"pair": "Cr–Cr", "distance_Å": 5.0, "neighbours": 4, "spins": "parallel", "J_meV": 2.0}, {"pair": "Cr–Cr", "distance_Å": 5.39, "neighbours": 1, "spins": "opposed", "J_meV": -15.0}, {"pair": "Cr–Cr", "distance_Å": 5.39, "neighbours": 2, "spins": "opposed", "J_meV": 1.3}]}, "structure": {"cell": {"a": 7.132, "c": 8.53}, "sites": [["Cr", "18f", 0.0077, 0.2725, 0.7503], ["Al", "3a", 0, 0, 0], ["Sn", "3b", 0, 0, 0.5]], "relaxed_in": "r²SCAN", "starting_structure": "a guess, made by putting other elements into a structure that a learned potential had relaxed, and scaling its cell"}, "ground_state": {"method": "r²SCAN", "program": "dft", "energy_above_hull_meV_per_atom": 163, "magnetic_order": "antiferromagnetic", "kind_of_order_is_decided_in_this_method": null}, "notes_on_the_results": {"notes": ["The state that began with all its spins parallel has lost its moments, and lies 284 meV per spin above this order in r²SCAN, which is far less than parallel spins do in the model. So its spins don't follow the model, and none of these values can be relied on.", "In this calculation it is a metal.", "All of one atom's couplings add up to: Cr +602 meV. In such a sum each counts as positive where it favours this order. The model fades them out between 12 and 24 Å, and each sum is of the faded ones, though the chief couplings are given whole. In the model, parallel spins lie 672 meV per spin above this order, with the structure held.", "In the model this order is stable against every small turn, so no spiral, canting or other order lies lower.", "The magnons are from linear spin-wave theory without anisotropy. The higher magnons would be broadened by the electrons' spin flips.", "The response is on a k-mesh of 686 points, with a smearing of 0.1 eV.", "A metal's distant couplings converge slowly. In our test on 142 metals of up to 16 atoms, by the force theorem, a k-mesh 1.5 times as fine, with the couplings faded out by 36 Å, changed the mean-field temperature by a median 1%. It changed those stiffnesses and magnon speeds that we would give as values by a median 3%, and one in ten by over 14%, and it reversed the order's stability against small turns in 9 of the metals.", "The remaining notes are on the crystal's structure and ground state.", "Whether the kind of order is decided isn't given, since it didn't pass our checks.", "The crystal's relaxation began in space group Pm-3 with 8 atoms in the primitive cell, and didn't keep that symmetry."]}, "run_times": {"this_property": ["r²SCAN single point (8 atoms, 128 k-points, spin-polarised, light settings): 9 s on 4 vCPUs (AMD EPYC).", "r²SCAN single point with exchange couplings (8 atoms, 686 k-points, spin-polarised): 14 min on 16 vCPUs (Intel Xeon).", "UppASD, classical Heisenberg Monte Carlo temperature scan with the model's ground state and spin waves (6 spins and 8,301 couplings per cell, supercells of some thousands of spins): 11 min on 4 vCPUs (AMD EPYC).", "Together these used 4.5 vCPU-hours."]}}